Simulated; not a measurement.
{"formula": "CaCeH5", "space_group": "I4_1md", "property": "Bader charges", "method": {"name": "r²SCAN, with Bader's analysis of the density", "program": "our DFT code", "known_error": "In our tests on over 100 crystals, our DFT code's and VASP's mean charges of an element differed by 0.01 e in the median, and by about 0.3 e at most, in perchlorates, where our DFT code's match a calculation with all the electrons."}, "notes": ["Sites are numbered by element in the order of the structure's list, and are given only where an element's atoms differ by 0.05 e or more.", "A Bader charge is not an oxidation state: in a salt it's usually smaller, and in an alloy it also counts how the atoms share the space.", "Our own script averages the atoms' charges, and gives any maximum of the density on a bond between two like atoms of a non-metal or metalloid to those atoms.", "Electrons between the atoms, as in an electride, count as an atom's unless the density has a maximum there.", "The remaining notes are on the crystal's structure and ground state.", "r²SCAN leaves the 4f electron of trivalent Ce at the Fermi level, which can make an insulator a metal. A partly filled 4f shell has several states in r²SCAN, and a calculation can end in one that is up to 0.1 eV per atom above the lowest.", "r²SCAN can give a metal moments that are too large, or that the real one lacks, and can choose the wrong order."], "caution": "The crystal's structure or ground state is in some doubt; see the notes after the results.", "structure": {"cell": {"a": 5.461, "c": 10.731}, "sites": [["Ca", "4a", 0, 0, 0], ["Ce", "4a", 0, 0, 0.473], ["H", "4a", 0, 0, 0.2469], ["H", "16c", 0.2199, 0.2521, 0.8627]], "relaxed_in": "r²SCAN", "starting_structure": "a calculated one, made by putting other elements into a structure from the Materials Project or the Crystallography Open Database and relaxing it with the learned potential PET-OMat"}, "values": {"mean_charges_e": {"Ca": 1.5, "Ce": 1.81, "H": -0.66}, "charges_of_unlike_sites_e": {"H1": -0.6, "H2": -0.68}, "mean_basin_volumes_Å3": {"Ca": 13.1, "Ce": 19.5, "H": 9.5}}, "ground_state": {"method": "r²SCAN", "program": "our DFT code", "energy_above_hull_meV_per_atom": 17, "magnetic_order": "ferromagnetic", "kind_of_order_is_decided_in_this_method": false}, "notes_on_the_results": {"notes": ["The remaining notes are on the crystal's structure and ground state.", "The magnetic order is undecided, since the lowest states are too close to rank with confidence.", "A distortion to a lower symmetry shifts atoms by up to 0.06 Å, which is averaged out in the structure that is given.", "The ground state's bands, in r²SCAN, touch or overlap only slightly, and that functional can close a real gap."]}, "run_times": {"this_property": ["Our DFT code, r²SCAN single point with Bader charges (28 atoms, 300 k-points, spin-polarised): 10 min on 16 vCPUs (Intel Xeon)."]}}